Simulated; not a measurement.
{"formula": "CaYZnAl", "space_group": "P4mm", "property": "electric field gradients and quadrupole couplings", "method": {"name": "r²SCAN", "program": "dft", "known_error": "In our tests on 74 crystals, none a known magnet or with a U, 83 quadrupole couplings lay typically 10% from the measured ones, but small ones can be far off, and in four salts with nearly degenerate d orbitals Fe's Mössbauer splittings were mostly 1.6 to 3 times too large."}, "notes": ["The gradients are for atoms at rest. Vzz is the tensor's principal value of largest size. A coupling is the size of eQVzz/h, for the isotope's tabulated quadrupole moment Q (Stone, IAEA, INDC(NDS)-0833, 2021).", "The gradients are those of the magnetic state, whose order, uneven filling of the orbitals or slight distortion can give a site a gradient or an asymmetry that the structure's symmetry forbids. Where it makes a site's atoms differ, the largest is given. An NQR line leaves out the hyperfine field of that order, which would split it."], "caution": "Some of these results are doubtful; see the notes after them.", "structure": {"cell": {"a": 3.602, "c": 7.41}, "sites": [["Ca", "1a", 0, 0, 0], ["Y", "1a", 0, 0, 0.4838], ["Zn", "1b", 0.5, 0.5, 0.2555], ["Al", "1b", 0.5, 0.5, 0.7302]], "relaxed_in": "r²SCAN", "starting_structure": "a calculated one from the Alexandria database"}, "values": {"sites": {"Ca": {"Vzz_1e21_V_per_m2": -0.74, "asymmetry": 0.0, "isotope": "43Ca", "quadrupole_coupling_size_MHz": 0.733, "highest_NQR_line_MHz": 0.157}, "Y": {"Vzz_1e21_V_per_m2": 2.83, "asymmetry": 0.0}, "Zn": {"Vzz_1e21_V_per_m2": 2.1, "asymmetry": 0.0, "isotope": "67Zn", "quadrupole_coupling_size_MHz": 6.2, "highest_NQR_line_MHz": 1.86}, "Al": {"Vzz_1e21_V_per_m2": -1.08, "asymmetry": 0.0, "Vzz_axis": "along c", "isotope": "27Al", "quadrupole_coupling_size_MHz": 3.82, "highest_NQR_line_MHz": 1.15}}}, "ground_state": {"method": "r²SCAN", "program": "dft", "energy_above_hull_meV_per_atom": 64, "magnetic_order": "ferromagnetic", "kind_of_order_is_decided_in_this_method": false}, "notes_on_the_results": {"notes": ["By Löwdin's projections, Al's p orbital along the axis of Vzz holds 0.96 electrons, and the two across it 0.79 each on average. These counts move charge from anions to cations, so they compare only between sites with like neighbours, and to about 0.03 electron. In our tests an imbalance of under 0.2 electron followed the gradient poorly.", "At Ca, Y and Zn, a coarser mesh of k-points may change the gradient by up to a quarter, or by 0.04 × 10²¹ V/m² where it is small.", "The remaining notes are on the crystal's structure and ground state.", "The magnetic order is undecided, since the lowest states are too close to rank with confidence. DFT often gives a metal weak moments that the real one lacks, so this one's may not be real."]}, "run_times": {"this_property": ["r²SCAN single point with electric field gradients, 2 runs (4 atoms, spin-polarised): 31 s (4,046 k-points) and 97 s (10,240 k-points) on 16 vCPUs (AMD EPYC).", "r²SCAN single point (4 atoms, 2,250 k-points, spin-polarised): 2.5 min on 4 vCPUs (Intel Xeon).", "Together these used 44 vCPU-minutes."]}}